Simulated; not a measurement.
{"formula": "Ca2FeZnN", "space_group": "P4/mmm", "property": "relaxed structure and formation energy", "method": {"name": "r²SCAN", "program": "dft", "known_error": "On magnetic metals in our tests, it missed measured formation enthalpies by 0.08 eV per atom and volumes by 2% on average. Its competing phases and elements may have used any of our builds. Put on one zero, their energies agreed within 0.13 meV per atom in nine of ten, but about one magnetic run in fifty ended in another state."}, "notes": ["A learned potential took the relaxation's first steps, and DFT finished it. No distortion of lower symmetry was looked for, except any that an order of spins or orbitals brings, so the crystal may be unstable against one.", "The hull is built from a list of measured and predicted phases of these elements, in the same method. Most of those were relaxed by a learned potential and then loosely by DFT, which in a few left the potential's cell as it was.", "In our tests the cohesive energies of 22 transition metals missed by 0.4 eV per atom on average, and a compound carries its elements' errors in proportion.", "The states at the Fermi level are averaged over about 0.1 eV.", "Our list of phases has no other structure of this formula, so none was compared.", "r²SCAN can give a metal moments that are too large, or that the real one lacks, and can choose the wrong order.", "r²SCAN puts the magnetic metals Cr, Fe and Co too low in energy beside many of their compounds, so this crystal's energy above the hull may be too high."], "structure": {"cell": {"a": 5.017, "c": 3.674}, "sites": [["Ca", "2e", 0, 0.5, 0.5], ["Fe", "1a", 0, 0, 0], ["Zn", "1c", 0.5, 0.5, 0], ["N", "1b", 0, 0, 0.5]], "relaxed_in": "r²SCAN", "before_relaxation": {"source": "a calculated one from the Alexandria database", "space_group": "P4/mmm", "cell": {"a": 5.043, "c": 3.567}, "sites": [["Ca", "2e", 0, 0.5, 0.5], ["Fe", "1a", 0, 0, 0], ["Zn", "1c", 0.5, 0.5, 0], ["N", "1b", 0, 0, 0.5]]}}, "values": {"formation_energy_eV_per_atom": -0.49, "energy_above_hull_meV_per_atom": 99, "cohesive_energy_eV_per_atom": 3.51, "band_gap_eV": 0.0, "states_at_fermi_level_per_eV_per_atom": 0.42, "unenhanced_sommerfeld_coefficient_mJ_per_K2_per_mol_of_atoms": 0.99, "density_g_per_cm3": 3.87, "volume_Å3_per_atom": 18.49, "magnetic_order": "antiferromagnetic", "kind_of_order_is_decided_in_this_method": true, "net_moment_μB_per_formula_unit": 0.0, "dimensions_of_bonding": 3, "is_polar": false, "nearest_neighbours_Å": {"Fe–N": 1.84, "Ca–N": 2.51, "Ca–Zn": 3.11}, "neighbours": {"Ca": "2 N at 2.51 Å (180° apart), 4 Fe at 3.11 Å and 4 Zn at 3.11 Å", "Fe": "2 N at 1.84 Å (180° apart) and 8 Ca at 3.11 Å", "Zn": "8 Ca at 3.11 Å", "N": "2 Fe at 1.84 Å (180° apart) and 4 Ca at 2.51 Å [NFe₂Ca₄ octahedron]"}, "shortest_distances_of_other_pairs_Å": {"Ca–Ca": 3.55, "Fe–Zn": 3.55, "Fe–Fe": 3.67, "Zn–Zn": 3.67}, "lowest_mixture_of_other_formulas": [{"formula": "Ca2N", "space_group": "R-3m", "share_of_atoms": 0.3, "formation_energy_eV_per_atom": -0.897, "structure_is_from": "the Materials Project"}, {"formula": "CaZn2", "space_group": "Imma", "share_of_atoms": 0.3, "formation_energy_eV_per_atom": -0.318, "structure_is_from": "the Materials Project"}, {"formula": "Ca2FeN2", "space_group": "C2/m", "share_of_atoms": 0.25, "formation_energy_eV_per_atom": -0.897, "structure_is_from": "the Materials Project"}, {"formula": "Fe", "share_of_atoms": 0.15}], "energy_above_that_mixture_meV_per_atom": 99}, "notes_on_the_results": {"notes": ["The formation energy is relative to fcc Ca, ferromagnetic bcc Fe, hcp Zn and N₂ molecules."]}, "run_times": {"relaxation_and_ground_state": ["The learned potential PET-OMat, first guess at the structure, which DFT may not use (5 atoms): 11 s on 4 vCPUs (AMD EPYC).", "r²SCAN single point, 12 runs: from 5 s (5 atoms, 350 k-points, light settings) to 18 s (5 atoms, 882 k-points, spin-polarised) on 4 vCPUs, summing to 2.0 min.", "r²SCAN single point, 3 runs (spin-polarised): from 9 s (10 atoms, 8×8×8 k-mesh) to 13 s (20 atoms, 128 k-points, light settings) on 16 vCPUs, summing to 32 s.", "r²SCAN relaxation (5 atoms, 432 k-points, spin-polarised, 7 steps): 25 s on 4 vCPUs (Intel Xeon).", "r²SCAN relaxation, 2 runs (10 atoms, 192 k-points, spin-polarised, 5 steps): 8 to 10 s each on 16 vCPUs.", "r²SCAN single point with band energies (10 atoms, 8×8×8 k-mesh, bands at 145 k-points, spin-polarised): 19 s on 16 vCPUs (AMD EPYC).", "Together these used 29 vCPU-minutes."]}}